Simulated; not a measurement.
{"formula": "Rb5LaO4", "space_group": "Pmmn", "property": "relaxed structure and formation energy", "method": {"name": "r²SCAN+rVV10", "program": "dft"}, "notes": ["A learned potential took the relaxation's first steps, and DFT finished it. No distortion of lower symmetry was looked for, except any that an order of spins or orbitals brings, so the crystal may be unstable against one.", "The hull is built from a list of measured and predicted phases of these elements, in the same method. Most of those were relaxed by a learned potential and then loosely by DFT, which in a few left the potential's cell as it was.", "A label such as Rb1 counts that element's sites, in the structure's order.", "The formation energy is relative to bcc Rb, double hcp La and O₂ molecules.", "The gap in r²SCAN+rVV10 is typically 20 to 30% too narrow, by our tests."], "caution": "Some of these results are doubtful; see the notes after them.", "values": {"formation_energy_eV_per_atom": -1.797, "energy_above_hull_meV_per_atom": 28, "cohesive_energy_eV_per_atom": 3.78, "band_gap_eV": 1.77, "gap_is_direct": true, "least_direct_gap_eV": 1.77, "density_g_per_cm3": 4.05, "volume_Å3_per_atom": 25.81, "magnetic_order": "none", "dimensions_of_bonding": 3, "is_polar": false, "nearest_neighbours_Å": {"La–O": 2.28, "Rb–O": 2.79}, "neighbours": {"Rb1": "4 O (2 at 2.79 and 2 at 2.92 Å) [RbO₄ tetrahedron, angles 104 to 124°]", "Rb2": "4 O at 2.79 to 2.98 Å [RbO₄, with angles of 78 to 129°]", "La": "4 O (2 at 2.28 and 2 at 2.31 Å) [LaO₄ tetrahedron, angles 106 to 117°]", "O1": "1 La at 2.31 Å and 5 Rb (2 at 2.79, 2 at 2.87 and 1 at 2.92 Å)", "O2": "1 La at 2.28 Å and 5 Rb (1 at 2.79, 2 at 2.84 and 2 at 2.98 Å)"}, "shortest_distances_of_other_pairs_Å": {"Rb–Rb": 3.37, "Rb–La": 3.63}, "lowest_mixture_of_other_formulas": [{"formula": "Rb2O", "space_group": "Fm-3m", "share_of_atoms": 0.6, "formation_energy_eV_per_atom": -1.123, "structure_is_from": "the Materials Project"}, {"formula": "RbLaO2", "space_group": "R-3m", "share_of_atoms": 0.4, "formation_energy_eV_per_atom": -2.88, "structure_is_from": "the Materials Project"}], "energy_above_that_mixture_meV_per_atom": 28}, "structure": {"origin_choice": 2, "cell": {"a": 8.673, "b": 9.064, "c": 6.566}, "sites": [["Rb", "2a", 0.25, 0.25, 0.1794], ["Rb", "8g", 0.0127, 0.5603, 0.2578], ["La", "2b", 0.25, 0.75, 0.784], ["O", "4e", 0.25, 0.5352, 0.9721], ["O", "4f", 0.5256, 0.25, 0.398]], "relaxed_in": "r²SCAN+rVV10", "before_relaxation": {"source": "a guess, made by putting other elements into another crystal's structure, and relaxing or resizing it with learned potentials", "space_group": "Pmmn", "origin_choice": 2, "cell": {"a": 8.686, "b": 9.217, "c": 6.619}, "sites": [["Rb", "2a", 0.25, 0.25, 0.1869], ["Rb", "8g", 0.0109, 0.5618, 0.2576], ["La", "2b", 0.25, 0.75, 0.7848], ["O", "4e", 0.25, 0.5394, 0.9725], ["O", "4f", 0.5284, 0.25, 0.3987]]}}, "notes_on_the_results": {"notes": ["Learned potentials relaxed some other structures of this formula and put them higher, and DFT didn't calculate them, so one may still be lower. The nearest is in space group C2/m, and is estimated to lie about 30 meV per atom higher.", "The relaxed crystal is itself among the listed phases, one built by analogy with a form of Rb₅NdO₄.", "No moments survive from a start with parallel spins.", "The band gap is direct, at Γ."], "on_the_method": {"known_error": "On compounds with a large volume per atom in our tests, it missed measured formation enthalpies by 0.06 eV per atom and volumes by 1.7% on average. Its competing phases and elements may have used any of our builds. Put on one zero, their energies agreed within 0.13 meV per atom in nine of ten, but about one magnetic run in fifty ended in another state."}}, "run_times": {"relaxation_and_ground_state": ["The learned potential PET-MAD, first guess at the structure, which DFT may not use (20 atoms): 12 s on 4 vCPUs (AMD EPYC).", "r²SCAN+rVV10 single point (20 atoms, 24 k-points, spin-polarised): 37 s on 4 vCPUs (Intel Xeon).", "r²SCAN+rVV10 single point (20 atoms, 72 k-points): 7 s on 16 vCPUs (AMD EPYC).", "r²SCAN+rVV10 relaxation (20 atoms, 24 k-points, 5 steps): 8 s on 16 vCPUs (AMD EPYC).", "r²SCAN+rVV10 single point with band energies (20 atoms, 24 k-points, bands at 57 k-points): 23 s on 16 vCPUs (Intel Xeon).", "r²SCAN+rVV10 single point with band energies (20 atoms, 24 k-points, bands at 4 k-points): 30 s on 4 vCPUs (Intel Xeon).", "Together these used 15 vCPU-minutes."]}}